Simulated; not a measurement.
{"formula": "Ni(NH3)4(NO2)2", "space_group": "C2/m", "property": "effective masses", "method": {"name": "r²SCAN+U+rVV10 without spin–orbit coupling or phonons, as the bare bands' conductivity masses, averaged over each edge's carriers at 300 K", "program": "The DFT code and BoltzTraP2 26.3.1"}, "notes": ["A carrier's mass is the harmonic mean over directions.", "The distance to the next band is the least at one k-point, among the states within 0.1 eV of the edge.", "A density-of-states mass is that of one band with both spins which would hold as many carriers.", "The moments are held in their order, which a real crystal may have lost at 300 K. Another order, even of nearly the same energy, can halve or double a heavy mass.", "Values are capped at 50 mₑ. A heavier mass is only rough, and the interpolation's noise can make it far too light.", "These masses can depend strongly on the U, and with the same U two codes differed by a quarter in one of our tests. Real carriers in such a crystal may hop as small polarons, which are left out.", "Coordinates of k are in the reciprocal axes of the conventional cell.", "The remaining notes are on the crystal's structure and ground state.", "In our tests on oxides of divalent Mn or Ni, the gap in r²SCAN with a U was mostly too narrow, by up to 1.8 eV.", "r²SCAN+U+rVV10 can choose the wrong magnetic order, or give one to a crystal that really has none."], "caution": "Some of these results are doubtful; see the notes after them.", "values": {"electron_mass_mₑ": 6.2, "electron_masses_by_direction_mₑ": {"at 5° from a": 2.9, "at 5° from the normal to the ab plane": 12, "along b": 16}, "electron_density_of_states_mass_mₑ": 5.9, "effective_density_of_conduction_states_at_300_K_per_cm3": 3.6e+20, "conduction_bottom_at": "near k = (0.07, 0, 0.27)", "distance_to_the_next_conduction_band_of_its_spin_eV": 0.1, "distance_to_the_conduction_bottom_of_the_other_spin_eV": 0.07, "hole_mass_mₑ": 5.8, "hole_masses_by_direction_mₑ": {"along a": 2.7, "along b": 7.6, "normal to the ab plane": "over 50"}, "hole_density_of_states_mass_mₑ": 5.3, "effective_density_of_valence_states_at_300_K_per_cm3": 3e+20, "valence_top_at": "zone-boundary point k = (1, 0, −0.5)", "distance_to_the_next_valence_band_of_its_spin_eV": 0.08, "distance_to_the_valence_top_of_the_other_spin_eV": 1.08}, "structure": {"cell": {"a": 10.584, "b": 6.643, "c": 5.79, "beta": 115.07}, "sites": [["Ni", "2a", 0, 0, 0], ["O", "4i", 0.2157, 0, 0.7957], ["O", "4i", 0.3078, 0, 0.2031], ["N", "4i", 0.2007, 0, 0.9999], ["N", "8j", 0.0651, 0.2286, 0.2777], ["H", "8j", 0.0159, 0.3195, 0.7387], ["H", "8j", 0.1087, 0.175, 0.4595], ["H", "8j", 0.1377, 0.3189, 0.2577]], "relaxed_in": "r²SCAN+U+rVV10 (U = 2.4 eV on Ni)", "starting_structure": "a measured one, of the deuterated compound, from the Crystallography Open Database"}, "ground_state": {"method": "r²SCAN+U+rVV10", "program": "dft", "energy_above_hull_meV_per_atom": 196, "magnetic_order": "ferromagnetic", "kind_of_order_is_decided_in_this_method": false}, "notes_on_the_results": {"notes": ["Holes, whose edge lies at the zone-boundary point k = (1, 0, −0.5): 2.66 mₑ along a, 7.60 along b and 120 normal to the ab plane, with a harmonic mean of 5.82. Their density-of-states mass, that of one band with both spins which would hold as many carriers as all their valleys do, is 5.25 mₑ. At the edge's own wavevector, the next band of its spin lies 0.32 eV lower. Among the states within 0.1 eV of the edge, that vertical distance falls to about 0.08 eV. The other spin's edge lies about 1.08 eV lower.", "The remaining notes are on the crystal's structure and ground state.", "Learned potentials relaxed some other structures of this formula and put them higher, and DFT didn't calculate them, so one may still be lower.", "The magnetic order is undecided, since the lowest states are too close to rank with confidence.", "The gap depends on the order: in r²SCAN+U+rVV10 and on the same k-points, another state, with opposed spins and no net moment, has a gap that is 0.09 eV wider."], "on_the_method": {"known_error": "We have no test on magnets or on crystals of molecules or on bands as narrow as its electrons' and holes', whose masses depend strongly on the functional and the U, and whose real carriers often hop as small polarons."}}, "run_times": {"this_property": ["r²SCAN+U+rVV10 single point with band energies, 5 runs (23 atoms, 240 k-points, spin-polarised): from 13 s (bands at 2 k-points) to 29 s (bands at 320 k-points) on 16 vCPUs (AMD EPYC), summing to 1.7 min.", "BoltzTraP2, band interpolation and Boltzmann transport (23 atoms, 6 bands, 332 irreducible k-points): 6 s on 4 vCPUs (AMD EPYC).", "Together these used 28 vCPU-minutes."]}}